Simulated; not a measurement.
{"formula": "ZrNbPd", "space_group": "P4/nmm", "property": "relaxed structure and formation energy", "method": {"name": "r²SCAN", "program": "dft", "known_error": "On alloys and other crystals with few anions or none in our tests, it missed measured formation enthalpies by 0.05 eV per atom and volumes by 1.5% on average. Its competing phases and elements may have used any of our builds. Put on one zero, their energies agreed within 0.13 meV per atom in nine of ten, but about one magnetic run in fifty ended in another state."}, "notes": ["A learned potential took the relaxation's first steps, and DFT finished it. No distortion of lower symmetry was looked for, except any that an order of spins or orbitals brings, so the crystal may be unstable against one.", "The hull is built from a list of measured and predicted phases of these elements, in the same method. Most of those were relaxed by a learned potential and then loosely by DFT, which in a few left the potential's cell as it was.", "In our tests the cohesive energies of 22 transition metals missed by 0.4 eV per atom on average, and a compound carries its elements' errors in proportion.", "The states at the Fermi level are averaged over about 0.1 eV.", "The formation energy is relative to ω-Zr (lower in r²SCAN than its usual form), bcc Nb and fcc Pd (ferromagnetic in r²SCAN, unlike the real metal; the moments lower that metal by about 10 meV per Pd atom).", "Our list of phases has no other structure of this formula, so none was compared."], "values": {"formation_energy_eV_per_atom": -0.417, "energy_above_hull_meV_per_atom": 36, "cohesive_energy_eV_per_atom": 5.82, "band_gap_eV": 0.0, "states_at_fermi_level_per_eV_per_atom": 0.65, "unenhanced_sommerfeld_coefficient_mJ_per_K2_per_mol_of_atoms": 1.53, "density_g_per_cm3": 8.72, "volume_Å3_per_atom": 18.44, "magnetic_order": "none", "dimensions_of_bonding": 3, "is_polar": false, "nearest_neighbours_Å": {"Zr–Pd": 2.77, "Nb–Nb": 2.78}, "neighbours": {"Zr": "5 Pd (4 at 2.77 and 1 at 2.96 Å), 5 Nb (4 at 3.06 and 1 at 3.22 Å) and 4 Zr at 3.43 Å", "Nb": "8 Nb (4 at 2.78 and 4 at 3.43 Å), 5 Zr (4 at 3.06 and 1 at 3.22 Å) and 1 Pd at 3.21 Å", "Pd": "5 Zr (4 at 2.77 and 1 at 2.96 Å), 4 Pd at 2.92 Å and 1 Nb at 3.21 Å"}, "lowest_mixture_of_other_formulas": [{"formula": "ZrPd", "space_group": "Cmcm", "share_of_atoms": 0.667, "formation_energy_eV_per_atom": -0.68, "structure_is_from": "the Materials Project"}, {"formula": "Nb", "share_of_atoms": 0.333}], "energy_above_that_mixture_meV_per_atom": 36}, "structure": {"origin_choice": 2, "cell": {"a": 3.433, "c": 9.386}, "sites": [["Zr", "2c", 0.25, 0.25, 0.2292], ["Nb", "2c", 0.25, 0.25, 0.5721], ["Pd", "2c", 0.25, 0.25, 0.914]], "relaxed_in": "r²SCAN", "before_relaxation": {"source": "a calculated one from the Alexandria database", "space_group": "P4/nmm", "origin_choice": 2, "cell": {"a": 3.449, "c": 9.429}, "sites": [["Zr", "2c", 0.25, 0.25, 0.2308], ["Nb", "2c", 0.25, 0.25, 0.5728], ["Pd", "2c", 0.25, 0.25, 0.9144]]}}, "notes_on_the_results": {"notes": ["No lower state came from starting with parallel or opposed spins."]}, "run_times": {"relaxation_and_ground_state": ["The learned potential PET-MAD, first guess at the structure, which DFT may not use (6 atoms): 18 s on 4 vCPUs (AMD EPYC).", "r²SCAN single point, 11 runs: from 8 s (6 atoms, 300 k-points, light settings) to 29 s (12 atoms, 144 k-points, spin-polarised, light settings) on 4 vCPUs, summing to 3.0 min.", "r²SCAN single point (12 atoms, 144 k-points, spin-polarised, light settings): 14 s on 16 vCPUs (AMD EPYC).", "r²SCAN relaxation (6 atoms, 324 k-points, 6 steps): 16 s on 4 vCPUs (AMD EPYC).", "r²SCAN relaxation (6 atoms, 784 k-points, 4 steps): 8 s on 16 vCPUs (AMD EPYC).", "r²SCAN single point with band energies (6 atoms, 384 k-points, bands at 205 k-points): 9 s on 4 vCPUs (Intel Xeon).", "Together these used 21 vCPU-minutes."]}}